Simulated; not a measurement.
{"series": "added HX (5.1 per nm², or 3/4 for each (1×1) cell of the unreconstructed face), on bare Si(100), with buckled dimers (p(2×2))", "what_changes": "the halogen X", "about": "These values are gathered from the members' own records, and the series may have further members that aren't given here. A pair of members is compared in the methods that have both. The methods disagree on it if two put it in opposite orders, each by more than any stated margin, and it's otherwise too close to tell if one is within that margin. Signs are counted likewise. A percentage is null where the mean size is within the margin. Agreement between methods doesn't show that they're right.", "quantities": [{"quantity": "the mean energy of HX(g) → HX(surface, split or whole), in eV", "methods_and_checks": ["r²SCAN+rVV10, on the lowest structures that a search on learned potentials and DFT's relaxations found. A mean or a change counts from the starting surface. RPBE, rev-vdW-DF2 and HSE06 are single points on the r²SCAN+rVV10 structures and lattice, and of those only rev-vdW-DF2 has dispersion. The cell keeps the untreated lattice, so a modified layer can be strained. Energies have no zero-point, thermal or spin–orbit terms, and none is a barrier. Against measurements, r²SCAN+rVV10 overbound atoms on metals by a mean 12% of their bonds (28% for halogens), where RPBE erred by 5%, and its shifts of levels were off by 38%. Both missed our marks. No binding energy was checked on a semiconductor."], "members": [{"member": "F", "note": "Back bonds broken in the cell: 2. Added atoms that lie beneath a neighbour: 0. Atoms other than H, N, O, S and halogens that lie over 1.2 Å from the starting places that they best match: 2 Si (up to 1.3 Å). Still whole: 0 of the 6 HF.", "r²SCAN+rVV10": -2.7, "RPBE": -2.08, "rev-vdW-DF2": -2.43, "HSE06": -2.46}, {"member": "Cl", "note": "Back bonds broken in the cell: 3. Added atoms that lie beneath a neighbour: 0. Atoms other than H, N, O, S and halogens that lie over 1.2 Å from the starting places that they best match: 1 Si (up to 4.9 Å; 1 lifted by over 1.5 Å, and at most 2.6). Still whole: 0 of the 6 HCl. New bonds among the surface's own atoms: 1 Si–Si.", "r²SCAN+rVV10": -2.32, "RPBE": -1.76, "rev-vdW-DF2": -2.11, "HSE06": -2.12}, {"member": "Br", "note": "Back bonds broken in the cell: 3. Added atoms that lie beneath a neighbour: 0. Atoms other than H, N, O, S and halogens that lie over 1.2 Å from the starting places that they best match: 1 Si (up to 4.9 Å; 1 lifted by over 1.5 Å, and at most 2.7). Still whole: 0 of the 6 HBr. New bonds among the surface's own atoms: 1 Si–Si.", "r²SCAN+rVV10": -2.35, "RPBE": -1.75, "rev-vdW-DF2": -2.14, "HSE06": -2.13}], "agreement": {"margin": 0.03, "all methods": {"on_each_member's_sign": {"agree": 3, "disagree": 0}, "on_each_pair's_order": {"agree": 2, "disagree": 0, "too_close_to_tell": 1}}, "RPBE against r²SCAN+rVV10": {"on_each_member's_sign": {"agree": 3, "disagree": 0}, "on_each_pair's_order": {"agree": 2, "disagree": 0, "too_close_to_tell": 1}, "mean_difference": 0.593, "mean_absolute_difference_as_percent_of_the_mean_size": 24.2, "mean_absolute_difference_in_changes_between_members_as_percent_of_their_mean_size": 15.8}, "rev-vdW-DF2 against r²SCAN+rVV10": {"on_each_member's_sign": {"agree": 3, "disagree": 0}, "on_each_pair's_order": {"agree": 2, "disagree": 0, "too_close_to_tell": 1}, "mean_difference": 0.23, "mean_absolute_difference_as_percent_of_the_mean_size": 9.4, "mean_absolute_difference_in_changes_between_members_as_percent_of_their_mean_size": 15.8}, "HSE06 against r²SCAN+rVV10": {"on_each_member's_sign": {"agree": 3, "disagree": 0}, "on_each_pair's_order": {"agree": 2, "disagree": 0, "too_close_to_tell": 1}, "mean_difference": 0.22, "mean_absolute_difference_as_percent_of_the_mean_size": 9.0, "mean_absolute_difference_in_changes_between_members_as_percent_of_their_mean_size": 10.5}}}, {"quantity": "the rise of the vacuum level over the slab's inside, in eV", "methods_and_checks": ["r²SCAN+rVV10, on the lowest structures that a search on learned potentials and DFT's relaxations found. A mean or a change counts from the starting surface. RPBE, rev-vdW-DF2 and HSE06 are single points on the r²SCAN+rVV10 structures and lattice, and of those only rev-vdW-DF2 has dispersion. The cell keeps the untreated lattice, so a modified layer can be strained. Energies have no zero-point, thermal or spin–orbit terms, and none is a barrier. Against measurements, r²SCAN+rVV10 overbound atoms on metals by a mean 12% of their bonds (28% for halogens), where RPBE erred by 5%, and its shifts of levels were off by 38%. Both missed our marks. No binding energy was checked on a semiconductor. A rebuilt layer's shift of levels depends on the structure that its search ended in, which all the methods share. In 76 such layers a second search moved it by a mean 22% (0.24 eV) in r²SCAN+rVV10, and by up to 2 eV, with a change of sign. It moved 78 plain overlayers' shifts by a mean 4%, and seven of those by 0.05 to 0.5 eV."], "members": [{"member": "F", "r²SCAN+rVV10": 0.23, "RPBE": 0.27, "rev-vdW-DF2": 0.3, "HSE06": 0.3}, {"member": "Cl", "r²SCAN+rVV10": 0.33, "RPBE": 0.39, "rev-vdW-DF2": 0.39, "HSE06": 0.4}, {"member": "Br", "r²SCAN+rVV10": 0.27, "RPBE": 0.3, "rev-vdW-DF2": 0.31, "HSE06": 0.33}], "agreement": {"margin": 0.03, "all methods": {"on_each_member's_sign": {"agree": 3, "disagree": 0}, "on_each_pair's_order": {"agree": 2, "disagree": 0, "too_close_to_tell": 1}}, "RPBE against r²SCAN+rVV10": {"on_each_member's_sign": {"agree": 3, "disagree": 0}, "on_each_pair's_order": {"agree": 2, "disagree": 0, "too_close_to_tell": 1}, "mean_difference": 0.0433, "mean_absolute_difference_as_percent_of_the_mean_size": 15.7, "mean_absolute_difference_in_changes_between_members_as_percent_of_their_mean_size": 30.0}, "rev-vdW-DF2 against r²SCAN+rVV10": {"on_each_member's_sign": {"agree": 3, "disagree": 0}, "on_each_pair's_order": {"agree": 2, "disagree": 0, "too_close_to_tell": 1}, "mean_difference": 0.0567, "mean_absolute_difference_as_percent_of_the_mean_size": 20.5, "mean_absolute_difference_in_changes_between_members_as_percent_of_their_mean_size": 30.0}, "HSE06 against r²SCAN+rVV10": {"on_each_member's_sign": {"agree": 3, "disagree": 0}, "on_each_pair's_order": {"agree": 2, "disagree": 0, "too_close_to_tell": 1}, "mean_difference": 0.0667, "mean_absolute_difference_as_percent_of_the_mean_size": 24.1, "mean_absolute_difference_in_changes_between_members_as_percent_of_their_mean_size": 10.0}}}, {"quantity": "the energy to take off SiX₂(g), in eV", "methods_and_checks": ["r²SCAN+rVV10. Each value is one local removal from the lowest structure that a search found, with ligands from within 5 Å. What stays behind was only relaxed, so a value is an upper bound, and can jump by several eV between members with the atom that was within reach and how well its hole heals. All the methods share those structures, so their agreement doesn't make such a jump a trend in etching. None has been checked against a measurement. RPBE, rev-vdW-DF2 and HSE06 are single points on the r²SCAN+rVV10 structures and lattice, and of those only rev-vdW-DF2 has dispersion. The cell keeps the untreated lattice, so a modified layer can be strained. Energies have no zero-point, thermal or spin–orbit terms, and none is a barrier."], "members": [{"member": "F", "note": "Bonds cut: 2 Si–Si. It had 2 of its 2 ligands already.", "r²SCAN+rVV10": 3.29, "RPBE": 1.98, "rev-vdW-DF2": 2.66, "HSE06": 2.91}, {"member": "Cl", "note": "Bonds cut: 1 Si–Si and 1 Si–Cl. It had 2 of its 2 ligands already.", "r²SCAN+rVV10": 2.17, "RPBE": 1.2, "rev-vdW-DF2": 1.84, "HSE06": 1.69}, {"member": "Br", "note": "Bonds cut: 1 Si–Si and 1 Si–Br. It had 2 of its 2 ligands already.", "r²SCAN+rVV10": 2.05, "RPBE": 0.93, "rev-vdW-DF2": 1.72, "HSE06": 1.5}], "agreement": {"margin": 0.03, "all methods": {"on_each_member's_sign": {"agree": 3, "disagree": 0}, "on_each_pair's_order": {"agree": 3, "disagree": 0}}, "RPBE against r²SCAN+rVV10": {"on_each_member's_sign": {"agree": 3, "disagree": 0}, "on_each_pair's_order": {"agree": 3, "disagree": 0}, "mean_difference": -1.13, "mean_absolute_difference_as_percent_of_the_mean_size": 45.3, "mean_absolute_difference_in_changes_between_members_as_percent_of_their_mean_size": 27.4}, "rev-vdW-DF2 against r²SCAN+rVV10": {"on_each_member's_sign": {"agree": 3, "disagree": 0}, "on_each_pair's_order": {"agree": 3, "disagree": 0}, "mean_difference": -0.43, "mean_absolute_difference_as_percent_of_the_mean_size": 17.2, "mean_absolute_difference_in_changes_between_members_as_percent_of_their_mean_size": 24.2}, "HSE06 against r²SCAN+rVV10": {"on_each_member's_sign": {"agree": 3, "disagree": 0}, "on_each_pair's_order": {"agree": 3, "disagree": 0}, "mean_difference": -0.47, "mean_absolute_difference_as_percent_of_the_mean_size": 18.8, "mean_absolute_difference_in_changes_between_members_as_percent_of_their_mean_size": 13.7}}}, {"quantity": "the energy to take off SiX₄(g), in eV", "methods_and_checks": ["r²SCAN+rVV10. Each value is one local removal from the lowest structure that a search found, with ligands from within 5 Å. What stays behind was only relaxed, so a value is an upper bound, and can jump by several eV between members with the atom that was within reach and how well its hole heals. All the methods share those structures, so their agreement doesn't make such a jump a trend in etching. None has been checked against a measurement. RPBE, rev-vdW-DF2 and HSE06 are single points on the r²SCAN+rVV10 structures and lattice, and of those only rev-vdW-DF2 has dispersion. The cell keeps the untreated lattice, so a modified layer can be strained. Energies have no zero-point, thermal or spin–orbit terms, and none is a barrier."], "members": [{"member": "F", "note": "Bonds cut: 2 Si–Si and 4 Si–F. It had 2 of its 4 ligands, but by the net change it left 1 of those behind, and took 3 from other atoms.", "r²SCAN+rVV10": 2.5, "RPBE": 1.24, "rev-vdW-DF2": 2.18, "HSE06": 2.03}, {"member": "Cl", "note": "Bonds cut: 1 Si–Si and 1 Si–Cl. It had 3 of its 4 ligands, and took 1 from other atoms.", "r²SCAN+rVV10": 2.9, "RPBE": 1.99, "rev-vdW-DF2": 2.98, "HSE06": 2.45}, {"member": "Br", "note": "Bonds cut: 1 Si–Si and 1 Si–Br. It had 3 of its 4 ligands, and took 1 from other atoms.", "r²SCAN+rVV10": 3.14, "RPBE": 1.95, "rev-vdW-DF2": 3.18, "HSE06": 2.54}], "agreement": {"margin": 0.03, "all methods": {"on_each_member's_sign": {"agree": 3, "disagree": 0}, "on_each_pair's_order": {"agree": 2, "disagree": 1}}, "RPBE against r²SCAN+rVV10": {"on_each_member's_sign": {"agree": 3, "disagree": 0}, "on_each_pair's_order": {"agree": 2, "disagree": 1}, "mean_difference": -1.12, "mean_absolute_difference_as_percent_of_the_mean_size": 39.3, "mean_absolute_difference_in_changes_between_members_as_percent_of_their_mean_size": 54.7}, "rev-vdW-DF2 against r²SCAN+rVV10": {"on_each_member's_sign": {"agree": 3, "disagree": 0}, "on_each_pair's_order": {"agree": 3, "disagree": 0}, "mean_difference": -0.0667, "mean_absolute_difference_as_percent_of_the_mean_size": 5.2, "mean_absolute_difference_in_changes_between_members_as_percent_of_their_mean_size": 62.5}, "HSE06 against r²SCAN+rVV10": {"on_each_member's_sign": {"agree": 3, "disagree": 0}, "on_each_pair's_order": {"agree": 3, "disagree": 0}, "mean_difference": -0.507, "mean_absolute_difference_as_percent_of_the_mean_size": 17.8, "mean_absolute_difference_in_changes_between_members_as_percent_of_their_mean_size": 23.4}}}, {"quantity": "the energy to take off SiX₃(g), in eV", "methods_and_checks": ["r²SCAN+rVV10. Each value is one local removal from the lowest structure that a search found, with ligands from within 5 Å. What stays behind was only relaxed, so a value is an upper bound, and can jump by several eV between members with the atom that was within reach and how well its hole heals. All the methods share those structures, so their agreement doesn't make such a jump a trend in etching. None has been checked against a measurement. RPBE, rev-vdW-DF2 and HSE06 are single points on the r²SCAN+rVV10 structures and lattice, and of those only rev-vdW-DF2 has dispersion. The cell keeps the untreated lattice, so a modified layer can be strained. Energies have no zero-point, thermal or spin–orbit terms, and none is a barrier."], "members": [{"member": "Cl", "note": "Bonds cut: 1 Si–Si. It had 3 of its 3 ligands already.", "r²SCAN+rVV10": 3.16, "RPBE": 2.3, "rev-vdW-DF2": 3.15, "HSE06": 2.78}, {"member": "Br", "note": "Bonds cut: 1 Si–Si. It had 3 of its 3 ligands already.", "r²SCAN+rVV10": 3.11, "RPBE": 2.03, "rev-vdW-DF2": 3.08, "HSE06": 2.62}], "agreement": {"margin": 0.03, "all methods": {"on_each_member's_sign": {"agree": 2, "disagree": 0}, "on_each_pair's_order": {"agree": 1, "disagree": 0}}, "RPBE against r²SCAN+rVV10": {"on_each_member's_sign": {"agree": 2, "disagree": 0}, "on_each_pair's_order": {"agree": 1, "disagree": 0}, "mean_difference": -0.97, "mean_absolute_difference_as_percent_of_the_mean_size": 30.9, "mean_absolute_difference_in_changes_between_members_as_percent_of_their_mean_size": 440.0}, "rev-vdW-DF2 against r²SCAN+rVV10": {"on_each_member's_sign": {"agree": 2, "disagree": 0}, "on_each_pair's_order": {"agree": 1, "disagree": 0}, "mean_difference": -0.02, "mean_absolute_difference_as_percent_of_the_mean_size": 0.6, "mean_absolute_difference_in_changes_between_members_as_percent_of_their_mean_size": 40.0}, "HSE06 against r²SCAN+rVV10": {"on_each_member's_sign": {"agree": 2, "disagree": 0}, "on_each_pair's_order": {"agree": 1, "disagree": 0}, "mean_difference": -0.435, "mean_absolute_difference_as_percent_of_the_mean_size": 13.9, "mean_absolute_difference_in_changes_between_members_as_percent_of_their_mean_size": 220.0}}}]}